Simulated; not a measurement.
{"formula": "Sc4NBr3Cl2", "space_group": "C2/m", "property": "relaxed structure and formation energy", "method": {"name": "r²SCAN", "program": "dft", "known_error": "On oxides and halides in our tests, it missed measured formation enthalpies by 0.07 eV per atom and volumes by 1% on average. Its competing phases and elements may have used any of our builds. Put on one zero, their energies agreed within 0.13 meV per atom in nine of ten, but about one magnetic run in fifty ended in another state."}, "notes": ["A learned potential took the relaxation's first steps, and DFT finished it. No distortion of lower symmetry was looked for, except any that an order of spins or orbitals brings, so the crystal may be unstable against one.", "The hull is built from a list of measured and predicted phases of these elements, in the same method. Most of those were relaxed by a learned potential and then loosely by DFT, which in a few left the potential's cell as it was.", "In our tests the cohesive energies of 22 transition metals missed by 0.4 eV per atom on average, and a compound carries its elements' errors in proportion.", "A label such as Sc1 counts that element's sites, in the structure's order.", "Our list of phases has no other structure of this formula, so none was compared."], "caution": "Some of these results are doubtful; see the notes after them.", "values": {"formation_energy_eV_per_atom": -1.907, "energy_above_hull_meV_per_atom": 39, "cohesive_energy_eV_per_atom": 4.66, "band_gap_eV": 0.0, "states_at_fermi_level_per_eV_per_atom": 0.15, "unenhanced_sommerfeld_coefficient_mJ_per_K2_per_mol_of_atoms": 0.36, "density_g_per_cm3": 3.92, "volume_Å3_per_atom": 21.38, "magnetic_order": "none", "dimensions_of_bonding": 3, "is_polar": false, "nearest_neighbours_Å": {"Sc–N": 2.14, "Sc–Cl": 2.55, "Sc–Br": 2.71}, "neighbours": {"Sc1": "1 N at 2.14 Å, 2 Cl at 2.55 Å, 3 Br (2 at 2.71 and 1 at 3.23 Å) and 4 Sc (2 at 3.11 and 2 at 3.15 Å) [ScNCl₂Br₃ octahedron, uneven bonds, angles 79 to 102°]", "Sc2": "2 N at 2.28 Å (101° apart), 1 Cl at 2.58 Å, 3 Br (1 at 2.78 and 2 at 2.89 Å) and 5 Sc (1 at 2.90, 2 at 3.11 and 2 at 3.15 Å) [ScN₂ClBr₃ octahedron, angles 75 to 101°]", "N": "6 Sc (2 at 2.14 and 4 at 2.28 Å)", "Br1": "4 Sc at 2.89 Å", "Br2": "4 Sc (2 at 2.71, 1 at 2.78 and 1 at 3.23 Å)", "Cl": "3 Sc (2 at 2.55 and 1 at 2.58 Å)"}, "lowest_mixture_of_other_formulas": [{"formula": "Sc2Br3", "space_group": "C2/m", "share_of_atoms": 0.5, "formation_energy_eV_per_atom": -1.63, "structure_is_from": "Alexandria"}, {"formula": "Sc2NCl2", "space_group": "P-3m1", "share_of_atoms": 0.5, "formation_energy_eV_per_atom": -2.262, "structure_is_from": "the Materials Project"}], "energy_above_that_mixture_meV_per_atom": 39}, "structure": {"cell": {"a": 16.57, "b": 3.525, "c": 7.49, "beta": 102.17}, "sites": [["Sc", "4i", 0.132, 0, 0.0673], ["Sc", "4i", 0.5, 0, 0.1937], ["N", "2a", 0, 0, 0], ["Br", "2c", 0, 0, 0.5], ["Br", "4i", 0.331, 0, 0.1782], ["Cl", "4i", 0.3428, 0, 0.6807]], "relaxed_in": "r²SCAN", "before_relaxation": {"source": "a calculated one from the Open Quantum Materials Database", "space_group": "C2/m", "cell": {"a": 16.845, "b": 3.527, "c": 7.543, "beta": 102}, "sites": [["Sc", "4i", 0.1301, 0, 0.0665], ["Sc", "4i", 0.4996, 0, 0.1938], ["N", "2a", 0, 0, 0], ["Br", "2c", 0, 0, 0.5], ["Br", "4i", 0.3326, 0, 0.1769], ["Cl", "4i", 0.3449, 0, 0.6822]]}}, "notes_on_the_results": {"notes": ["The states at the Fermi level are averaged over about 0.1 eV. Its bands overlap so little that this average may be what gives it most of them, so they and the Sommerfeld coefficient are only rough.", "Through its 1 N, 3 Br and 2 Cl, Sc1 shares edges with 8 Sc, and corners with 2 Sc (Sc–N/Br–Sc 168 to 180°). Through its 2 N, 3 Br and 1 Cl, Sc2 shares edges with 8 Sc, and corners with 5 Sc (Sc–N/Br–Sc 168 to 180°).", "The strongest bonds, judged by their lengths, form a three-dimensional network, which would be layers without the Sc–Br bonds of 3.23 Å or more.", "The formation energy is relative to hcp Sc (ferromagnetic in r²SCAN, unlike the real metal; the moments lower that metal by about 40 meV per Sc atom), N₂ molecules, solid Br₂ and Cl₂ molecules.", "No lower state came from starting with parallel spins.", "It has no gap, as the valence and conduction bands overlap, by at least 0.06 eV.", "Its bands, in r²SCAN, touch or overlap only slightly, and that functional can close a real gap."]}, "run_times": {"relaxation_and_ground_state": ["The learned potential PET-MAD, first guess at the structure, which DFT may not use (10 atoms): 9 s on 4 vCPUs (AMD EPYC).", "r²SCAN single point, 4 runs (10 atoms): from 10 s (96 k-points, light settings) to 18 s (96 k-points, spin-polarised, light settings) on 4 vCPUs (Intel Xeon), summing to 57 s.", "r²SCAN single point (10 atoms, 450 k-points): 15 s on 16 vCPUs (Intel Xeon).", "r²SCAN relaxation, 2 runs (10 atoms): 4 s (96 k-points, 5 steps) and 4 s (192 k-points, 3 steps) on 16 vCPUs (AMD EPYC).", "r²SCAN single point with band energies, 2 runs (10 atoms, 240 k-points): 4 s (bands at 23 k-points) and 21 s (bands at 327 k-points) on 16 vCPUs.", "r²SCAN single point with band energies (10 atoms, 240 k-points, bands at 15 k-points): 31 s on 4 vCPUs (Intel Xeon).", "Together these used 19 vCPU-minutes."]}}